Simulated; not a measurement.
{"formula": "Ba2Pt4In3Bi", "space_group": "P-4m2", "property": "orbital make-up of the electronic states", "method": {"name": "r²SCAN, with Löwdin's projections of the states", "program": "our DFT code", "known_error": "In our tests on 61 crystals, our DFT code and VASP agreed within 0.05 eV on a centre and 1 point on a share nine times in ten, but another choice of orbitals often changes a share by 10 to 60% of itself, and typically moves a centre by 0.1 eV, or by 0.3 for an early metal's d and 0.7 for a metal's p."}, "notes": ["Our DFT code projects the states on free atoms' orbitals, made orthogonal by Löwdin's method, and our own script averages over energy, so counts and shares are approximate.", "A shell's centre is the mean energy of the middle 80% of its filled states, over all its element's atoms, and its marks are the means around their 10% and 90% points. Its count includes its share of the bonds, so a formally empty shell has one too.", "Energies are from the Fermi level, and states are counted down to −12 eV, or −17 for Ba 5p, In 5s, In 5p, Bi 6s and Bi 6p. A shell may have gaps between its marks, so its centre is a mean and needn't be a level. Weight in a distant band can pull a mark far out, and the centre too.", "Densities of states are of both spins, and are converged to about 5%, except beside narrow peaks and in dips. Those at the Fermi level are averaged over about 0.1 eV, so beside a steep edge they take in its tail.", "The rest of the states lies in shells that aren't named, such as most elements' outer s, or in no orbital, as between the atoms. Most metals' empty p shells aren't projected on, so their neighbours' counts and shares take in part of that weight.", "The empty d shell of Ba is projected on for the shares, and not for the counts.", "The d shell of Ba is wide enough to take in part of the neighbours' states, so its weight at the Fermi level can be too high.", "These states are calculated without spin–orbit coupling, which would split Ba 5p, Bi 6p, In 5p and Pt 5d."], "values": {"filled_shells": {"Ba 5p": {"electrons_per_atom": 6.0, "centre_eV": -13.57, "lower_mark_eV": -13.7, "upper_mark_eV": -12.9}, "Pt 5d": {"electrons_per_atom": 9.2, "centre_eV": -2.94, "lower_mark_eV": -4.2, "upper_mark_eV": -1.8}, "In 5s": {"electrons_per_atom": 1.4, "centre_eV": -5.65, "lower_mark_eV": -7.4, "upper_mark_eV": -1.1}, "In 5p": {"electrons_per_atom": 2.1, "centre_eV": -2.94, "lower_mark_eV": -7.4, "upper_mark_eV": -0.4}, "Bi 6s": {"electrons_per_atom": 1.8, "centre_eV": -11.19, "lower_mark_eV": -12.2, "upper_mark_eV": -4.9}, "Bi 6p": {"electrons_per_atom": 3.4, "centre_eV": -3.33, "lower_mark_eV": -6.3, "upper_mark_eV": -0.5}}, "states_at_the_fermi_level_per_eV_per_atom": 0.36, "mean_states_per_eV_per_atom_in_ranges_from_the_fermi_level": {"−1.5 to 0 eV": 0.44, "−0.3 to 0 eV": 0.41, "0 to 0.3 eV": 0.41, "0 to 1.5 eV": 0.48}, "shares_at_the_fermi_level_percent": {"In 5p": 33, "Pt 5d": 22, "Ba 5d": 17, "Bi 6p": 9, "In 5s": 7, "Bi 6s": 1, "the rest": 11}, "states_at_the_fermi_level_per_eV_per_atom_of_its_element": {"Ba 5d": 0.31, "Pt 5d": 0.2, "In 5s": 0.084, "In 5p": 0.4, "Bi 6s": 0.034, "Bi 6p": 0.33}}, "structure": {"cell": {"a": 4.86, "c": 10.581}, "sites": [["Ba", "2g", 0, 0.5, 0.2366], ["Pt", "1a", 0, 0, 0], ["Pt", "1b", 0.5, 0.5, 0], ["Pt", "2g", 0, 0.5, 0.6283], ["In", "1c", 0.5, 0.5, 0.5], ["In", "2g", 0, 0.5, 0.8833], ["Bi", "1d", 0, 0, 0.5]], "relaxed_in": "r²SCAN", "starting_structure": "a calculated one from the Alexandria database"}, "ground_state": {"method": "r²SCAN", "program": "our DFT code", "energy_above_hull_meV_per_atom": 36, "magnetic_order": "none"}, "notes_on_the_results": {"notes": ["Within 1.5 eV of the Fermi level the density of states, per eV and atom and averaged over about 0.1 eV, is highest (0.65) at +1.00 eV. Within 1.5 eV of the Fermi level it is lowest (0.25) at −1.20 eV."]}, "run_times": {"this_property": ["Our DFT code, r²SCAN single point with density of states, 2 runs (10 atoms, 196 k-points, 1,372-point k-mesh for the density of states): 40 s each on 16 vCPUs (AMD EPYC).", "Of these, the runs added for the analysis of the shells (methods run: r²SCAN) used 11 vCPU-minutes.", "Of these, the runs added for the analysis of the Fermi level (methods run: r²SCAN) used 11 vCPU-minutes.", "A calculation may also rest on runs that weren't added for it."]}}